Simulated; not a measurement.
{"formula": "CaS", "space_group": "Fm-3m", "property": "the electronic permittivity and Born charges in a chosen functional, on the same structure", "method": {"name": "the electrons' response, starting from the crystal as relaxed in r²SCAN", "program": "our DFT code", "settings": {"functional": "hse06"}, "run_in": "HSE06", "as_run": ["Our DFT code calculated the response to a field by perturbation theory in HSE06, on the structure from r²SCAN."], "by_quantity": ["birefringence: HSE06, on the structure from r²SCAN, of the electrons alone, at long wavelengths; in size", "electronic permittivity: HSE06, on the structure from r²SCAN", "refractive index: HSE06, on the structure from r²SCAN, of the electrons alone, at long wavelengths"], "in_general": "Perturbation theory in the chosen functional, with no U, gives the electrons' response to a uniform field, with local fields and exchange and correlation. The structure and magnetic order stay the ground state's, so a difference between functionals is the electrons' alone. Against about 20 crystals' measurements, the mean permittivity in PBEsol was typically 10% high, in r²SCAN 4% high and in HSE06 2% off, more at narrow gaps. Our DFT code, or in a repeat VASP, gives the permittivity and the Born charges, and our own scripts impose the crystal's symmetry and the charges' sum rule, and take square roots for the indices."}, "notes": ["Our DFT code calculated the response to a field by perturbation theory in HSE06, on the structure from r²SCAN."], "structure": {"cell": {"a": 5.696}, "sites": [["Ca", "4a", 0, 0, 0], ["S", "4b", 0.5, 0.5, 0.5]], "relaxed_in": "r²SCAN", "starting_structure": "a measured one from the Crystallography Open Database"}, "values": {"electronic_permittivity_in_HSE06": 4.44, "refractive_index_in_HSE06": 2.108, "birefringence_in_HSE06": 0}, "notes_on_the_results": {"notes": ["Electronic permittivity ε∞, with the ions held: 4.44. Well below the gap and above the vibrations, the mean gives a refractive index of 2.108.", "Born charges in e, as means over directions: Ca +2.31, S −2.31."]}, "run_times": {"this_calculation": ["Our DFT code, HSE06 single point (2 atoms, 4×4×4 k-mesh): 8 s on 16 vCPUs (Intel Xeon).", "Our DFT code, HSE06 DFPT permittivity and Born charges with their ground state (2 atoms, 4×4×4 k-mesh, 4×4×4 k-mesh for the field's response in a reduced basis, 3×3×3 k-mesh for the exact exchange in that response): 29 s on 16 vCPUs (Intel Xeon).", "Together these used 9.9 vCPU-minutes."]}}